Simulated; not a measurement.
{"formula": "LaMn4Si2", "space_group": "Cmmm", "property": "magnetic ground state among collinear orders", "method": {"name": "r²SCAN", "program": "dft", "known_error": "On metals of V to Ni other than oxides and halides in our tests, it told rightly whether a magnet has a net moment or is an antiferromagnet in 82 of 96, made strong magnets' net moments 14% too large on average, and gave moments to 13 of 22 that have no magnetic order. Its competing phases and elements may have used one too. Put on one zero, their energies agreed within 0.13 meV per atom in nine of ten, but about one magnetic run in fifty ended in another state."}, "notes": ["The moments are spins alone, and a site's is that within a sphere whose radius is about 0.4 of its atom's shortest bond.", "A label such as Mn1 counts that element's sites, in the structure's order.", "r²SCAN can give a metal moments that are too large, or that the real one lacks, and can choose the wrong order.", "r²SCAN's large moments on Mn made several metals' volumes over 5% too large in our tests."], "caution": "Some of these results are doubtful; see the notes after them.", "values": {"magnetic_order": "antiferromagnetic", "kind_of_order_is_decided_in_this_method": true, "net_moment_μB_per_formula_unit": 0.0, "site_moments_μB": {"Mn1": [3.75, -3.75], "Mn2": [3.71, -3.71], "Si": [0.09, -0.09]}, "list_of_orders": [{"order": "spins opposed in all of the Mn1–Mn2 pairs at 2.72 Å, none of the Mn1–Mn1 pairs at 2.74 Å and all of the Mn2–Mn2 pairs at 5.47 Å", "energy_meV_per_magnetic_atom": -13.7}, {"order": "spins opposed in all of the Mn1–Mn2 pairs at 2.72 Å, none of the Mn1–Mn1 pairs at 2.74 Å and none of the Mn2–Mn2 pairs at 5.47 Å", "energy_meV_per_magnetic_atom": 0}, {"order": "the ground state's order (spins opposed in all of the Mn1–Mn2 pairs at 2.72 Å, all of the Mn1–Mn1 pairs at 2.74 Å and none of the Mn2–Mn2 pairs at 5.47 Å)", "energy_meV_per_magnetic_atom": 2.6}]}, "structure": {"cell": {"a": 4.171, "b": 14.287, "c": 4.173}, "sites": [["La", "2a", 0, 0, 0], ["Mn", "4i", 0, 0.3092, 0], ["Mn", "4j", 0, 0.1921, 0.5], ["Si", "4j", 0, 0.4129, 0.5]], "relaxed_in": "r²SCAN", "starting_structure": "a calculated one from the Alexandria database"}, "ground_state": {"method": "r²SCAN", "program": "dft", "energy_above_hull_meV_per_atom": 41}, "notes_on_the_results": {"notes": ["By their coarse meshes of k-points, the list's energies can be several meV off.", "Spins are opposed in all of the Mn2–Mn2 pairs at 2.66 Å and in all of the Mn1–Mn2 pairs at 2.67 Å. The spins form (010) layers 1.7 to 5.5 Å apart, two up and two down.", "This is the lowest state found from 26 collinear starts. The list's distances and energies, per Mn, are from rougher runs with fewer k-points, on the structure relaxed from parallel spins. With the two compared states relaxed and with the full k-points, this state lies 23 meV per Mn below the state that parallel spins led to. The order that is lowest in the list ends 4.6 meV per Mn above this one. Some spins of a parallel start turned over by themselves, so there is no relaxed parallel state to compare with. The list leaves out further states, from +13.9 up.", "This order ends lower than in the list, after a relaxation that strains the crystal by up to 2.7% and shifts atoms by up to 0.06 Å."]}}